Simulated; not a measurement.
{"formula": "Te2SeO7", "space_group": "Pmn2_1", "property": "band gap", "method": {"name": "HSE06, without phonons or spin–orbit coupling, but for the values that name the coupling", "program": "dft"}, "notes": ["The change that spin–orbit coupling makes to the gap is from HSE06 made self-consistent with it.", "Coordinates of k are in the reciprocal axes of the conventional cell."], "values": {"band_gap_eV": 4.55, "gap_type": "indirect", "valence_top_at": "zone-boundary point k = (0, 0.5, 0)", "conduction_bottom_at": "zone-boundary point k = (0, 0.5, 0.5)", "least_direct_gap_eV": 4.71, "least_direct_gap_at": "zone-boundary point k = (0, 0.5, 0)", "band_gap_with_spin_orbit_eV": 4.49, "least_direct_gap_with_spin_orbit_eV": 4.62}, "structure": {"cell": {"a": 8.576, "b": 7.372, "c": 4.768}, "sites": [["Te", "4b", 0.2062, 0.1709, 0], ["Se", "2a", 0, 0.4594, 0.4315], ["O", "2a", 0, 0.103, 0.1293], ["O", "2a", 0, 0.3027, 0.6792], ["O", "2a", 0, 0.6649, 0.5562], ["O", "4b", 0.1588, 0.431, 0.2363], ["O", "4b", 0.2146, 0.9166, 0.8469]], "relaxed_in": "r²SCAN+rVV10", "starting_structure": "a calculated one from the Open Quantum Materials Database"}, "ground_state": {"method": "r²SCAN+rVV10", "program": "dft", "energy_above_hull_meV_per_atom": 37, "band_gap_eV": 3.64, "band_gap_with_spin_orbit_eV": 3.6, "magnetic_order": "none"}, "notes_on_the_results": {"on_the_method": {"known_error": "In our tests on crystals other than halides to which it gave 4 to 6 eV, HSE06 missed 14 measured band gaps by 0.4 eV on average, nearly always too narrow, and 28 edges of absorption by as much, either way."}}, "run_times": {"this_property": ["HSE06 single point with band energies, 2 runs (20 atoms): 61 s (18 k-points, bands at 2 k-points) and 94 s (24 k-points, bands at 4 k-points) on 16 vCPUs (AMD EPYC).", "HSE06+SOC single point with band energies (20 atoms, 18 k-points, bands at 2 k-points): 4.2 min on 32 vCPUs (AMD EPYC).", "Together these used 2.9 vCPU-hours."]}}